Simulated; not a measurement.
{"formula": "SrYCuTe2Se", "space_group": "Cmcm", "property": "effective masses", "method": {"name": "r²SCAN+rVV10 without spin–orbit coupling or phonons, as the bare bands' conductivity masses, averaged over each edge's carriers at 300 K", "program": "The DFT code and BoltzTraP2 26.3.1", "known_error": "In our tests against HSE06 with spin–orbit coupling, r²SCAN's mean masses were 8% off for the electrons of 12 semiconductors and 13% off for the holes of nine, which were mostly too light."}, "notes": ["A carrier's mass is the harmonic mean over directions.", "The distance to the next band is the least at one k-point, among the states within 0.1 eV of the edge.", "Spin–orbit coupling on its heavy atoms can change the masses markedly.", "Coordinates of k are in the reciprocal axes of the conventional cell.", "The remaining notes are on the crystal's structure and ground state.", "r²SCAN+rVV10 puts Cu's and Ag's filled d levels too high, so such a compound's gap is typically 0.6 to 1.1 eV too narrow, and can close.", "With spin–orbit coupling a gap in r²SCAN+rVV10 is usually too narrow, so it needn't be nearer the real one than the gap without."], "values": {"electron_mass_mₑ": 0.51, "electron_masses_by_direction_mₑ": {"along a": 0.32, "along b": 0.66, "along c": 0.84}, "electron_density_of_states_mass_mₑ": 0.55, "effective_density_of_conduction_states_at_300_K_per_cm3": 1e+19, "conduction_bottom_at": "zone-boundary point k = (0, 1, 0)", "distance_to_the_next_conduction_band_eV": 0.41, "hole_mass_mₑ": 0.6, "hole_masses_by_direction_mₑ": {"along a": 0.39, "along b": 0.7, "along c": 0.98}, "hole_density_of_states_mass_mₑ": 0.81, "effective_density_of_valence_states_at_300_K_per_cm3": 1.8e+19, "valence_top_at": "Γ", "distance_to_the_next_valence_band_eV": 0.0}, "structure": {"cell": {"a": 4.257, "b": 14.279, "c": 10.74}, "sites": [["Sr", "4c", 0, 0.2684, 0.25], ["Y", "4a", 0, 0, 0], ["Cu", "4c", 0, 0.5256, 0.25], ["Te", "8f", 0, 0.3551, 0.5647], ["Se", "4c", 0, 0.9302, 0.25]], "relaxed_in": "r²SCAN+rVV10", "starting_structure": "a calculated one from the Open Quantum Materials Database"}, "ground_state": {"method": "r²SCAN+rVV10", "program": "dft", "energy_above_hull_meV_per_atom": 8, "magnetic_order": "none"}, "run_times": {"this_property": ["r²SCAN+rVV10 single point with band energies, 6 runs (12 atoms, 80 k-points): from 10 s (bands at 42 k-points) to 23 s (bands at 320 k-points) on 16 vCPUs (AMD EPYC), summing to 1.9 min.", "BoltzTraP2, band interpolation and Boltzmann transport (12 atoms, 6 bands, 554 irreducible k-points): 16 s on 4 vCPUs (AMD EPYC).", "Together these used 31 vCPU-minutes."]}}